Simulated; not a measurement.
{"formula": "Cu3Al", "space_group": "Pmmn", "property": "barrier to an atom's migration", "of": {"atom": "Cu", "mechanism": "vacancy", "path": "the easiest"}, "method": {"name": "r²SCAN in a supercell, on paths from nudged elastic bands in the learned potential PET-MAD", "program": "The DFT code, with UPET 0.3.1 and ASE 3.30 for the paths", "known_error": "For vacancies in eight pure metals in our tests, plain r²SCAN missed measured barriers by 0.12 eV on average."}, "notes": ["The barrier is the least energy, above the lowest form of one isolated vacancy, at which the hops that were found join into an endless path. The energy to make the vacancy, its binding to other defects, and zero-point motion are left out.", "The supercell has 64 atoms and repeats every 9.8 Å, with the crystal's lattice held. The vacancy is neutral, since the crystal is a metal.", "The potential's own values, the neighbours at the saddle and the size corrections come from structures that the learned potential PET-MAD relaxed and DFT didn't. The potential was trained on r²SCAN.", "Each energy has its own size correction, for the strain between the defect and its periodic copies, which the potential finds in a cell of 256 atoms.", "The limiting hop is that of DFT's path, and needn't be the one that sets the potential's own barrier.", "An element's sites are numbered in the order in which the structure lists them.", "Fixed settings of the search for hops, unless a run says otherwise: BFGS relaxes the defect's forms to 0.015 eV/Å or for 150 steps, whichever comes first. A band starts with 5 to 9 images between its ends, and has springs of 1 eV/Å² and the improved tangent. FIRE moves it to 0.3 eV/Å or for 25 steps, and then, with its top image climbing and looser limits for the others, to 0.04 eV/Å or for 80 steps. A band that passes a resting place is split there. A top image that hasn't settled is then moved on its own, by BFGS. A hop is given up if its ends relax to other places, if over 0.12 eV/Å is left on its top image, or if an atom jumps over 2.2 Å between images. In a larger cell BFGS relaxes each form and saddle to 0.01 eV/Å or for 110 steps, with a saddle kept from moving along its band. Any band still running 120 minutes into the search is stopped, and so is any relaxation at 180 minutes.", "Fixed settings of DFT's correction of a hop: it takes up to 10 quasi-Newton steps, which start from the potential's force constants and move no atom over 0.2 Å. They end once the next is predicted to change the energy by under 0.02 eV, or 0.06 after the last that is allowed, and that change is added. A saddle whose first forces reach 0.15 eV/Å (rms) is also tested by a step off it, if any step is left."], "caution": "Some of these results are doubtful; see the notes after them.", "values": {"barrier_eV": 0.93, "path_crosses_the_crystal": "in the ab plane", "hops_calculated_in_DFT": [{"between": "Cu1 and Cu2", "length_Å": 2.57, "direction": "along ⟨012⟩", "saddle_above_the_lowest_form_eV": 0.78}, {"between": "Cu2 and Cu2", "length_Å": 2.55, "direction": "in the ac plane", "saddle_above_the_lowest_form_eV": 0.93}, {"between": "Cu2 and Cu2", "length_Å": 2.57, "direction": "along b", "saddle_above_the_lowest_form_eV": 0.94}, {"between": "Cu1 and Cu2", "length_Å": 2.57, "saddle_above_the_lowest_form_eV": 0.95}, {"between": "Cu1 and Cu2", "length_Å": 2.6, "direction": "along ⟨012⟩", "saddle_above_the_lowest_form_eV": 0.97}], "energy_above_the_lowest_form_eV": {"Cu1": 0.0, "Cu2": 0.08}, "neighbours_of_the_moving_atom": {"at_the_limiting_saddle": "4 Cu at 2.37 to 2.76 Å and 2 Al at 2.39 Å", "nearest_other_atom_there": "Cu at 2.78 Å", "nearest_Cu_there_had_they_not_moved": "2.23 to 2.86 Å", "nearest_Cu_when_it_is_on_its_lattice_site": "8 at 2.55 to 2.60 Å"}, "size_correction_in_the_barrier_eV": -0.02, "by_the_learned_potential_alone": {"barrier_eV": 0.91, "energies_along_the_limiting_hop_without_size_correction_eV": [0.08, 0.35, 0.79, 0.97, 0.77, 0.33, 0.08], "limiting_hop_bows_by_Å": 0.0}}, "structure": {"origin_choice": 2, "cell": {"a": 4.189, "b": 5.119, "c": 4.492}, "sites": [["Cu", "2a", 0.25, 0.25, 0.1661], ["Cu", "4e", 0.25, 0.0009, 0.6627], ["Al", "2b", 0.25, 0.75, 0.1632]], "relaxed_in": "r²SCAN", "starting_structure": "a calculated one from the Materials Project"}, "ground_state": {"method": "r²SCAN", "program": "dft", "energy_above_hull_meV_per_atom": 0, "magnetic_order": "none"}, "notes_on_the_results": {"notes": ["As the potential relaxes it, without DFT, the vacancy is lowest at Cu1. It is 0.09 eV higher at Cu2.", "For the lowest vacancy, the limiting saddle, the other form and the other saddles, DFT's energy is that of a structure which the potential relaxed and DFT didn't, since DFT's forces on it were already small. Only hops between Cu's own sites were tried, though in an alloy a path through another element's may be lower.", "On the potential's vacancy and saddle, r²SCAN found forces of 0.03 eV/Å (rms), so small that the energy to be gained by relaxing was only estimated.", "Joining hops into one network in all three directions takes 0.97 eV, by a calculation that rests partly on structures which only the potential relaxed.", "In the supercell the potential has 0.92 eV for the saddle that limits its own easiest path, and on the same structures, with no atom moved, a second potential, PET-OMat, has 0.85 eV.", "The search follows a limited number of forms and hops, and can miss a lower path. Of 9 candidate hops, 6 were followed to a saddle."]}, "run_times": {"this_property": ["The learned potential PET-MAD, relaxations and nudged elastic bands for a vacancy's hops (63 atoms, at least 6 paths, minima and saddles relaxed again with 255 atoms): 96 s on 16 vCPUs (Intel Xeon).", "The learned potential PET-MAD, finite-difference Hessian to precondition DFT's steps, 7 runs (63 atoms): 52 to 75 s each on 4 vCPUs (AMD EPYC), summing to 7.1 min.", "r²SCAN single point, 7 runs (63 atoms, 72 k-points): 73 s to 2.3 min each on 16 vCPUs (AMD EPYC), summing to 13 min.", "Together these used 4.4 vCPU-hours."]}}